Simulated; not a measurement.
{"formula": "CaCo2O4", "space_group": "Cmcm", "property": "refractive index and optical absorption", "method": {"name": "r²SCAN+U by independent particles, moved to HSE06's gap, without excitons, local fields, phonons or spin–orbit coupling", "program": "dft", "known_error": "We have no test on magnets, and in our tests on 54 other crystals with direct gaps over 1.2 eV, it missed the refractive index measured below the gap by 3% on average."}, "notes": ["In a magnet one shift for all transitions is crude, and those within an ion's own shell, which colour many such crystals, are missing.", "The onsets share the error of HSE06's gap. In our tests on 44 magnetic insulators of 3d metals, HSE06 missed the measured gap, mostly an edge of absorption, by 0.7 eV on average, and was usually too wide.", "The remaining notes are on the crystal's structure and ground state.", "In our tests on oxides, the gap in r²SCAN with a U missed measured ones by 0.5 eV on average, and was about as often too wide as too narrow.", "r²SCAN+U can choose the wrong magnetic order, or give one to a crystal that really has none."], "caution": "The crystal's structure or ground state is in some doubt; see the notes after the results.", "values": {"refractive_index_at_long_wavelengths": 2.41, "electronic_permittivity": 5.8, "refractive_index_at_589_nm": 2.62, "refractive_index_at_589_nm_by_polarisation": {"along a": 2.48, "along b": 2.5, "along c": 2.87}, "birefringence_at_long_wavelengths": 0.278, "birefringence_at_589_nm": 0.392, "abbe_number": 6.8, "onset_of_direct_absorption_at_1_per_μm_eV": 2.93, "onset_above_band_gap_eV": 0.17, "onset_of_direct_absorption_at_10_per_μm_eV": 3.0, "direct_absorption_at_589_nm_per_μm": 0, "efficiency_of_an_ideal_solar_cell_0.5_μm_thick_by_direct_absorption_percent": 5.0}, "structure": {"cell": {"a": 3.077, "b": 9.785, "c": 9.667}, "sites": [["Ca", "4c", 0, 0.1076, 0.25], ["Co", "8f", 0, 0.3648, 0.0678], ["O", "4a", 0, 0, 0], ["O", "4c", 0, 0.4294, 0.25], ["O", "8f", 0, 0.2744, 0.6075]], "relaxed_in": "r²SCAN+U (U = 2.3 eV on Co)", "starting_structure": "a calculated one from the Materials Project"}, "ground_state": {"method": "r²SCAN+U", "program": "dft", "energy_above_hull_meV_per_atom": 106, "magnetic_order": "antiferromagnetic", "kind_of_order_is_decided_in_this_method": false}, "notes_on_the_results": {"notes": ["Every transition is moved up by 1.20 eV, which makes the least direct gap 2.93 eV, as in HSE06. The band gap in HSE06 is 2.76 eV, and without phonons nothing is absorbed between the two.", "The transition across r²SCAN+U's least direct gap is weak: its Kane energy 2|p|²/m is 0.11 eV, as a mean over polarisations (0.32 along a, 0.00 along b and 0.00 along c). Several states lie at each end, and the Kane energy is summed over those at one end. The first transition at that point whose mean Kane energy is 1 eV or more lies 1.09 eV higher. But absorption is strong just above that gap, so the transition across the least direct gap doesn't describe the edge.", "The polarisations' onsets lie close together: their spread, from where one reaches 1 per μm to where all do, is 0.02 eV.", "Up to 10 eV, the mean ε₂, smoothed by 0.1 eV, has peaks of 5.9 at 3.2 eV, 7.9 at 4.0 eV and 8.1 at 4.8 eV.", "Sunlight (AM1.5G) offers 3.4 mA/cm² above the band gap of 2.76 eV, of which a film 500 nm thick on a mirror, with no reflection at its front, absorbs 2.2 by direct transitions. With only the radiative loss of a perfect absorber with that gap, a film's efficiency would be 5.0%.", "The remaining notes are on the crystal's structure and ground state.", "The crystal lies 106 meV per atom above another structure of this formula, one from the Materials Project in space group Pmmn.", "Another structure of this formula, one from the Materials Project in space group Pnma, lies 67 meV per atom below the crystal."]}, "run_times": {"this_property": ["HSE06 single point with band energies (28 atoms, 32 k-points, bands at 2 k-points, spin-polarised): 45 s on 16 vCPUs (AMD EPYC).", "r²SCAN+U single point with independent-particle optics (28 atoms, 126 k-points, 63-point k-mesh for the optics, 266 bands, k·p interpolation between the k-points, spin-polarised): 2.5 min on 16 vCPUs (Intel Xeon).", "r²SCAN+U single point with independent-particle optics (28 atoms, 126 k-points, 1 k-point for the optics, 98 empty bands, spin-polarised): 60 s on 16 vCPUs (Intel Xeon).", "Together these used 67 vCPU-minutes."]}}